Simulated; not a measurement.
{"formula": "Ca4U2O9", "space_group": "P-3c1", "property": "Bader charges", "method": {"name": "r²SCAN+U (U = 1 eV on uranium), with Bader's analysis of the density", "program": "our DFT code", "known_error": "In our tests on over 100 crystals, our DFT code's and VASP's mean charges of an element differed by 0.01 e in the median, and by about 0.3 e at most, in perchlorates, where our DFT code's match a calculation with all the electrons."}, "notes": ["A Bader charge is not an oxidation state: in a salt it's usually smaller, and in an alloy it also counts how the atoms share the space.", "Our own script averages the atoms' charges, and gives any maximum of the density on a bond between two like atoms of a non-metal or metalloid to those atoms.", "The values leave out spin–orbit coupling.", "The remaining notes are on the crystal's structure and ground state.", "The ground state's moments on uranium are the spins alone, without the orbital moments that spin–orbit coupling brings. The real moments on uranium, and their order, may be quite different, or they may vanish.", "In our tests on UO₂, CeO₂ and CeF₃, the gap in r²SCAN+U was about 1 to 3 eV too narrow (against the measured gaps in Chen and Kaltsoyannis, J. Phys. Chem. C 126, 11426, 2022; Lukens et al., Chemical Science, 2023; and Itoh et al., Journal of Luminescence, 2009).", "With spin–orbit coupling a gap in r²SCAN+U is usually too narrow, so it needn't be nearer the real one than the gap without.", "r²SCAN+U can choose the wrong magnetic order, or give one to a crystal that really has none."], "structure": {"cell": {"a": 5.82, "c": 15.292}, "sites": [["Ca", "4d", "1/3", "2/3", 0.0206], ["Ca", "4d", "1/3", "2/3", 0.3086], ["U", "4c", 0, 0, 0.1428], ["O", "6f", 0.2702, 0, 0.25], ["O", "12g", 0.0387, 0.3459, 0.9138]], "relaxed_in": "r²SCAN+U (U = 1 eV on uranium)", "starting_structure": "a calculated one from the Alexandria database"}, "values": {"mean_charges_e": {"Ca": 1.59, "U": 2.77, "O": -1.32}, "mean_basin_volumes_Å3": {"Ca": 12.2, "U": 16.1, "O": 15.9}}, "ground_state": {"method": "r²SCAN+U", "program": "our DFT code", "energy_above_hull_meV_per_atom": 35, "magnetic_order": "antiferromagnetic"}, "run_times": {"this_property": ["Our DFT code, r²SCAN+U single point with Bader charges (30 atoms, 144 k-points, spin-polarised): 3.1 min on 16 vCPUs (Intel Xeon)."]}}